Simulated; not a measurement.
{"formula": "Tl4YNp3Se8", "space_group": "R-3m", "property": "magnetic ground state among collinear orders", "method": {"name": "r²SCAN+rVV10", "program": "dft", "known_error": "On compounds of Ce, Yb and the actinides in our tests, it told rightly whether a magnet has a net moment or is an antiferromagnet in 29 of 41, and gave moments to 30 of 43 that have no magnetic order."}, "notes": ["The moments are spins alone, and a site's is that within a sphere whose radius is about 0.4 of its atom's shortest bond.", "A label such as Se1 counts that element's sites, in the structure's order.", "The values with spin–orbit coupling rest on a further run, with no atom moved and the spins started along c. All the others leave it out. A small change in an actinide's spin doesn't show that the coupling matters little.", "A partly filled 5f shell has several states in r²SCAN, and a calculation can end in one that is up to 0.1 eV per atom above the lowest, with another gap and another ranking of the magnetic orders.", "The moments on neptunium are the spins alone, without the orbital moment, which opposes the spin and is usually as large or larger. The real moments on neptunium, and their order, may be quite different, or they may vanish.", "r²SCAN puts the filled 5f levels of neptunium too high and the empty ones too low, so the real gap may be much wider than r²SCAN's.", "With spin–orbit coupling a gap in r²SCAN+rVV10 is usually too narrow, so it needn't be nearer the real one than the gap without."], "caution": "Some of these results are doubtful; see the notes after them.", "values": {"magnetic_order": "ferromagnetic", "kind_of_order_is_decided_in_this_method": false, "net_moment_μB_per_formula_unit": 12.0, "magnetisation_T": 0.29, "site_moments_μB": {"Np": 3.72, "Se1": -0.05}, "with_spin_orbit": {"sizes_of_spin_moments_μB": {"Np": 3.57}, "net_spin_moment_μB_per_formula_unit": 11.63}, "without_it_on_the_same_k_points": {"sizes_of_spin_moments_μB": {"Np": 3.72}, "net_spin_moment_μB_per_formula_unit": 12.0}, "list_of_orders": null}, "structure": {"cell": {"a": 8.477, "c": 22.921}, "sites": [["Tl", "3a", 0, 0, 0], ["Tl", "9e", 0.5, 0, 0], ["Y", "3b", 0, 0, 0.5], ["Np", "9d", 0.5, 0, 0.5], ["Se", "6c", 0, 0, 0.2368], ["Se", "18h", 0.1636, 0.8364, 0.5695]], "relaxed_in": "r²SCAN+rVV10", "starting_structure": "a calculated one from the Alexandria database"}, "ground_state": {"method": "r²SCAN+rVV10", "program": "dft", "energy_above_hull_meV_per_atom": 1}, "notes_on_the_results": {"notes": ["The magnetic order is undecided, since the lowest states are too close to rank with confidence. One of them has opposed spins and no net moment, and the values are for another.", "No state is clearly lower than this one, of those found from six collinear starts. With the two compared states relaxed and with the full k-points, the best other state (spins opposed in none of the pairs at 4.24 Å and half at 8.02 Å) lies 0.3 meV per Np lower. That is so slight that parallel spins are shown by convention. The best other state turns over less often than the simplest orders do, as with two layers up and two down, or unevenly, as with one spin in four. Against parallel spins, the lowest of the simplest lies at +11.5 meV per Np with the full k-points.", "The runs that ranked the magnetic orders may have filled the f orbitals differently, so the energies of the first, rougher runs aren't listed.", "A run with spin–orbit coupling can settle in several states, so it was started both afresh and from the saved density of a run without the coupling. The start from the density gives the values with the coupling, since it ended 12 meV per Np atom below the fresh start, which had a gap of 0.62 eV. The run without the coupling on the same k-mesh was started from the saved density too, since a fresh one doesn't reliably find the ground state. These starts can't rule out a still lower state. Each run that read the density was on the DFT code, and its time includes a repeat of the run that saved it."]}}